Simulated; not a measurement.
{"formula": "Ta6Mo5Fe", "space_group": "Immm", "property": "magnetic ground state among collinear orders", "method": {"name": "r²SCAN", "program": "dft", "known_error": "On metals of V to Ni other than oxides and halides in our tests, it told rightly whether a magnet has a net moment or is an antiferromagnet in 82 of 96, made strong magnets' net moments 14% too large on average, and gave moments to 13 of 22 that have no magnetic order. Its competing phases and elements may have used any of our builds. Put on one zero, their energies agreed within 0.13 meV per atom in nine of ten, but about one magnetic run in fifty ended in another state."}, "notes": ["The moments are spins alone, and a site's is that within a sphere whose radius is about 0.4 of its atom's shortest bond.", "A label such as Ta2 counts that element's sites, in the structure's order.", "The values with spin–orbit coupling rest on a further run, with no atom moved and the spins started along c. All the others leave it out.", "r²SCAN puts the magnetic metals Cr, Fe and Co too low in energy beside many of their compounds, so one that has been made can seem unstable, most of all where that element is among its competing phases.", "Plain r²SCAN's moments in the antiferromagnetic metals that we tested were about right where the measured ones are large, but 1 to 2 μB too high where those are about 2 μB or less. Plain r²SCAN also gives moments, small or large, to many metals that have no magnetic order."], "caution": "Some of these results are doubtful; see the notes after them.", "structure": {"cell": {"a": 4.514, "b": 6.388, "c": 13.555}, "sites": [["Ta", "4g", 0, 0.2522, 0], ["Ta", "8l", 0, 0.2489, 0.3347], ["Mo", "2b", 0, 0.5, 0.5], ["Mo", "4i", 0, 0, 0.1666], ["Mo", "4j", 0.5, 0, 0.3352], ["Fe", "2c", 0.5, 0.5, 0]], "relaxed_in": "r²SCAN", "starting_structure": "a calculated one from the Alexandria database"}, "values": {"magnetic_order": "antiferromagnetic", "kind_of_order_is_decided_in_this_method": false, "net_moment_μB_per_formula_unit": 0.0, "site_moments_μB": {"Ta2": [0.05, -0.05], "Mo1": [0.04, -0.04], "Fe": [1.64, -1.64]}, "with_spin_orbit": {"sizes_of_spin_moments_μB": {"Fe": 1.6}}, "without_it_on_the_same_k_points": {"sizes_of_spin_moments_μB": {"Fe": 1.59}}, "list_of_orders": [{"order": "the ground state's order (spins opposed in all of the Fe–Fe pairs at 4.52 Å, none at 6.38 Å and half at 7.82 Å)", "energy_meV_per_magnetic_atom": -3.9}, {"order": "parallel spins", "energy_meV_per_magnetic_atom": 0}, {"order": "spins opposed in half of the Fe–Fe pairs at 4.52 Å, half at 6.38 Å and 1/4 at 7.82 Å", "energy_meV_per_magnetic_atom": 3.1}, {"order": "spins opposed in none of the Fe–Fe pairs at 4.52 Å, none at 6.38 Å and all at 7.82 Å", "energy_meV_per_magnetic_atom": 9.6}]}, "ground_state": {"method": "r²SCAN", "program": "dft", "energy_above_hull_meV_per_atom": 25}, "notes_on_the_results": {"notes": ["By their coarse meshes of k-points, the list's energies can be several meV off.", "The magnetic order is undecided, since the lowest states are too close to rank with confidence. One of them has a net moment of 0.7 μB per formula unit, and the values are for another. Spins are opposed in all of the Fe–Fe pairs at 4.51 Å and in none at 6.39 Å. The spins form alternating (101) layers, 4.3 Å apart.", "This is the lowest state found from 11 collinear starts. The list's distances and energies, per Fe, are from rougher runs with fewer k-points, on the structure relaxed from parallel spins. With the two compared states relaxed and with the full k-points, this state lies 3.9 meV per Fe below parallel spins. The list leaves out further states, from +21 up.", "By our own fit to the orders' energies, the couplings compete. So a non-collinear order, which this search leaves out, is likely to be lower."]}}